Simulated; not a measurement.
{"formula": "BaHfWN4", "space_group": "P2_1/m", "property": "effective masses", "method": {"name": "r²SCAN without spin–orbit coupling or phonons, as the bare bands' conductivity masses, averaged over each edge's carriers at 300 K", "program": "The DFT code and BoltzTraP2 26.3.1", "known_error": "In our tests against HSE06 with spin–orbit coupling, r²SCAN's mean masses were 8% off for the electrons of 12 semiconductors and 13% off for the holes of nine, which were mostly too light."}, "notes": ["A carrier's mass is the harmonic mean over directions.", "The distance to the next band is the least at one k-point, among the states within 0.1 eV of the edge.", "Coordinates of k are in the reciprocal axes of the conventional cell.", "The remaining notes are on the crystal's structure and ground state.", "The gap in r²SCAN is typically 20 to 30% too narrow, by our tests."], "caution": "Some of these results are doubtful; see the notes after them.", "structure": {"cell": {"a": 5.732, "b": 5.887, "c": 7.403, "beta": 108.99}, "sites": [["Ba", "2e", 0.2188, 0.25, 0.4399], ["Hf", "2e", 0.3211, 0.25, 0.9681], ["W", "2e", 0.7738, 0.25, 0.8477], ["N", "2e", 0.0061, 0.25, 0.0779], ["N", "2e", 0.975, 0.25, 0.6949], ["N", "4f", 0.4579, 0.5124, 0.1746]], "relaxed_in": "r²SCAN", "starting_structure": "a calculated one from the Alexandria database"}, "values": {"electron_mass_mₑ": 1.5, "electron_masses_by_direction_mₑ": {"along b": 0.76, "at 7° from [10−1]": 2.1, "at 22° from [101]": 5.8}, "electron_density_of_states_mass_mₑ": 3.1, "effective_density_of_conduction_states_at_300_K_per_cm3": 1.4e+20, "conduction_bottom_at": "near k = (0.42, 0, −0.08)", "distance_to_the_next_conduction_band_eV": 0.11, "hole_mass_mₑ": 1.6, "hole_masses_by_direction_mₑ": {"along b": 0.57, "at 15° from [10−1]": 8.2, "along [101]": 45}, "hole_density_of_states_mass_mₑ": 5.1, "effective_density_of_valence_states_at_300_K_per_cm3": 2.9e+20, "valence_top_at": "near k = (0.42, 0, −0.08)", "distance_to_the_next_valence_band_eV": 0.34}, "ground_state": {"method": "r²SCAN", "program": "dft", "energy_above_hull_meV_per_atom": 72, "magnetic_order": "none"}, "notes_on_the_results": {"notes": ["HSE06 puts the conduction bottom near k = (0.38, 0, 0.05), so the electrons' masses may differ from these.", "HSE06 puts the valence top near k = (0.36, 0, −0.15), so the holes' masses may differ from these."]}, "run_times": {"this_property": ["r²SCAN single point with band energies, 5 runs (14 atoms, 40 k-points): from 9 s (bands at 77 k-points) to 16 s (bands at 320 k-points) on 16 vCPUs (AMD EPYC), summing to 63 s.", "r²SCAN single point with band energies (14 atoms, 40 k-points, bands at 2 k-points): 11 s on 4 vCPUs (AMD EPYC).", "BoltzTraP2, band interpolation and Boltzmann transport (14 atoms, 5 bands, 576 irreducible k-points): 6 s on 4 vCPUs (AMD EPYC).", "Together these used 18 vCPU-minutes."]}}